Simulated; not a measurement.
{"formula": "ZrIrGa", "space_group": "Pnma", "property": "relaxed structure and formation energy", "method": {"name": "r²SCAN", "program": "dft", "known_error": "On alloys and other crystals with few anions or none in our tests, it missed measured formation enthalpies by 0.05 eV per atom and volumes by 1.5% on average. Its competing phases and elements may have used any of our builds. Put on one zero, their energies agreed within 0.13 meV per atom in nine of ten, but about one magnetic run in fifty ended in another state."}, "notes": ["A learned potential took the relaxation's first steps, and DFT finished it. No distortion of lower symmetry was looked for, except any that an order of spins or orbitals brings, so the crystal may be unstable against one.", "The values with spin–orbit coupling rest on a further run, with no atom moved. All the others leave it out.", "The hull is built from a list of measured and predicted phases of these elements, in the same method. Most of those were relaxed by a learned potential and then loosely by DFT, which in a few left the potential's cell as it was.", "In our tests the cohesive energies of 22 transition metals missed by 0.4 eV per atom on average, and a compound carries its elements' errors in proportion.", "The states at the Fermi level are averaged over about 0.1 eV.", "The formation energy is relative to ω-Zr (lower in r²SCAN than its usual form), fcc Ir and α-Ga."], "values": {"formation_energy_eV_per_atom": -0.912, "energy_above_hull_meV_per_atom": 21, "cohesive_energy_eV_per_atom": 6.13, "band_gap_eV": 0.0, "states_at_fermi_level_per_eV_per_atom": 0.49, "unenhanced_sommerfeld_coefficient_mJ_per_K2_per_mol_of_atoms": 1.17, "density_g_per_cm3": 11.34, "volume_Å3_per_atom": 17.24, "magnetic_order": "none", "formation_energy_with_spin_orbit_eV_per_atom": -0.908, "band_gap_with_spin_orbit_eV": 0.0, "states_at_fermi_level_with_spin_orbit_per_eV_per_atom": 0.5, "dimensions_of_bonding": 3, "is_polar": false, "nearest_neighbours_Å": {"Ir–Ga": 2.53, "Zr–Ir": 2.65}, "neighbours": {"Zr": "5 Ir (1 at 2.65, 2 at 2.82 and 2 at 3.06 Å), 6 Ga (1 at 2.99, 3 at 3.01 and 2 at 3.16 Å) and 4 Zr (2 at 3.37 and 2 at 3.52 Å)", "Ir": "4 Ga (1 at 2.53, 2 at 2.57 and 1 at 2.60 Å) and 5 Zr (1 at 2.65, 2 at 2.82 and 2 at 3.06 Å)", "Ga": "4 Ir (1 at 2.53, 2 at 2.57 and 1 at 2.60 Å), 6 Zr (1 at 2.99, 3 at 3.01 and 2 at 3.16 Å) and 2 Ga at 3.10 Å"}, "shortest_distances_of_other_pairs_Å": {"Ir–Ir": 3.91}, "lowest_mixture_of_other_formulas": [{"formula": "ZrIrGa2", "space_group": "I4mm", "share_of_atoms": 0.667, "formation_energy_eV_per_atom": -0.794, "structure_is_by_analogy": true}, {"formula": "ZrIr", "space_group": "Cmcm", "share_of_atoms": 0.333, "formation_energy_eV_per_atom": -0.972, "structure_is_from": "the Materials Project"}], "energy_above_that_mixture_meV_per_atom": -58}, "structure": {"cell": {"a": 6.463, "b": 4.29, "c": 7.459}, "sites": [["Zr", "4c", 0.0133, 0.25, 0.187], ["Ir", "4c", 0.2527, 0.25, 0.8981], ["Ga", "4c", 0.1539, 0.25, 0.5695]], "relaxed_in": "r²SCAN", "before_relaxation": {"source": "a calculated one from the Alexandria database", "space_group": "Pnma", "cell": {"a": 6.486, "b": 4.328, "c": 7.527}, "sites": [["Zr", "4c", 0.0135, 0.25, 0.1868], ["Ir", "4c", 0.2521, 0.25, 0.8972], ["Ga", "4c", 0.1548, 0.25, 0.5686]]}}, "notes_on_the_results": {"notes": ["The crystal lies 21 meV per atom above another structure of this formula, one built by analogy with a form of ZrRhGa, in space group P-62m. That structure has a formation energy of −0.932 eV per atom and 17.2 Å³ per atom, and is listed with 9 atoms in its primitive cell. On its own mesh of k-points, that structure's gap is zero in r²SCAN.", "No lower state came from starting with parallel or opposed spins."]}, "run_times": {"relaxation_and_ground_state": ["The learned potential PET-MAD, first guess at the structure, which DFT may not use (12 atoms): 10 s on 4 vCPUs (Intel Xeon).", "r²SCAN single point, 7 runs (12 atoms): from 13 s (144 k-points, light settings) to 50 s (144 k-points, spin-polarised, light settings) on 4 vCPUs (Intel Xeon), summing to 3.7 min.", "r²SCAN single point, 4 runs: from 6 s (12 atoms, 144 k-points, spin-polarised, light settings) to 25 s (24 atoms, 72 k-points, spin-polarised, light settings) on 16 vCPUs, summing to 62 s.", "r²SCAN relaxation (12 atoms, 200 k-points, 7 steps): 15 s on 16 vCPUs (Intel Xeon).", "r²SCAN single point with band energies (12 atoms, 224 k-points, bands at 210 k-points): 9 s on 16 vCPUs (AMD EPYC).", "r²SCAN single point with density of states (12 atoms, 108 k-points, 864-point k-mesh for the density of states): 8 s on 16 vCPUs (AMD EPYC).", "r²SCAN+SOC single point with density of states (12 atoms, 108 k-points, 864-point k-mesh for the density of states): 51 s on 16 vCPUs (Intel Xeon).", "Together these used 54 vCPU-minutes."]}}